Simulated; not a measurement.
{"formula": "SrAlF6", "space_group": "Fm-3m", "property": "optical response and colour of a metal", "method": {"name": "r²SCAN", "program": "dft", "known_error": "In our tests on 21 metals, its reflectance near 633 nm missed the measured one by 4 percentage points in the median, but by 19 to 28 in copper, TiN and AuAl₂, and in an earlier test by 38 in VN."}, "notes": ["The spectrum is that of independent particles, without local fields or spin–orbit coupling. The free electrons' damping isn't calculated, but taken as 0.1 eV. The transitions between bands are smeared by 0.1 eV, and their lifetimes, which would smooth peaks and dips, are left out.", "A reflectance is a flat surface's at normal incidence, and the colour is that of its mirror reflection in daylight. They and ε are means over polarisations. The film is free-standing and has that mean ε, and the sunlight is AM1.5G. The sphere is far smaller than the wavelength, and a value for a range is a mean over photon energy.", "These are the figures of the magnetic order that is given, and can change much with that order. The plasma energy and colour can be far off if the moments are false.", "The lowest plasmon is taken as the first energy at which ε₁ rises through zero with an ε₂ under 2, or under 5 if that zero is sharp. The strongest peak of energy loss can lie far higher.", "The remaining notes are on the crystal's structure and ground state.", "r²SCAN can give a metal moments that are too large, or that the real one lacks, and can choose the wrong order."], "caution": "The crystal's structure or ground state is in some doubt; see the notes after the results.", "structure": {"cell": {"a": 8.408}, "sites": [["Sr", "4a", 0, 0, 0], ["Al", "4b", 0.5, 0.5, 0.5], ["F", "24e", 0.2869, 0, 0]], "relaxed_in": "r²SCAN", "starting_structure": "a calculated one from the Alexandria database"}, "values": {"unscreened_plasma_energy_of_free_electrons_eV": 0.9, "lowest_plasmon_eV": 1.15, "interband_onset_eV": 0.4, "width_of_clear_window_above_plasmon_eV": 1.55, "reflectance_percent": {"450 nm": 5, "550 nm": 1, "633 nm": 0, "650 nm": 0}, "permittivity_at_633_nm": {"ε1": 1.3, "ε2": 0.03}, "interband_ε2": {"0.5 eV": 4.8, "0.75 eV": 4.0, "1 eV": 0.09, "1.25 eV": 0.0, "1.5 eV": 0.02, "2 eV": 0.01, "3 eV": 0.36, "5 eV": 0.0}, "colour_CIELAB": {"L*": 12, "a*": 2, "b*": -21, "C*": 21}, "sunlight_absorbed_by_an_opaque_piece_percent": 85, "daylight_through_a_10_nm_film_percent": 99, "absorption_of_a_small_sphere_in_water_um2_per_um3": {"400 to 700 nm": 3.6, "700 to 1350 nm": 1.3}, "mean_interband_ε2_from_800_to_2500_nm": 1.9}, "ground_state": {"method": "r²SCAN", "program": "dft", "energy_above_hull_meV_per_atom": 168, "magnetic_order": "ferromagnetic", "kind_of_order_is_decided_in_this_method": false}, "notes_on_the_results": {"notes": ["The mean ε₁ first rises through zero at 0.38 eV, but with an ε₂ of 2.0 that is too damped to count as a plasmon. With such a loss a zero counts only if its width is under a fifth of its energy, and this one's width is 0.08 eV, which depends on the assumed damping. The lowest zero that is sharp, or has little loss, is the plasmon at 1.15 eV.", "Up to 8 eV, the mean ε₂ of the transitions between bands has local peaks of 8.4 at 0.6 eV and 1.0 at 2.8 eV. It first reaches 1 at 0.40 eV. It stays under 1 from the plasmon up to 2.70 eV, which is a clear window of 1.55 eV.", "Between 0.5 and 5 eV, a small sphere of it in water absorbs with its most prominent peak at 0.85 eV, where its cross-section for each volume is 56 μm² per μm³ and ε is −2.9 + 1.3i. The sphere's plasmon needs ε₁ near −3.5 and a small ε₂.", "The remaining notes are on the crystal's structure and ground state.", "The magnetic order is undecided, since the lowest states are too close to rank with confidence.", "The crystal's carriers and moments are those of holes in its anions' p bands. A functional without exact exchange spreads such holes too far, and so can a hybrid on the same symmetric structure. A real crystal would probably trap them, on single anions or in bonds between two, and not be a magnetic metal."]}, "run_times": {"this_property": ["r²SCAN single point with independent-particle optics (8 atoms, 864 k-points, 77 bands, k·p interpolation between the k-points, spin-polarised): 54 s on 4 vCPUs (AMD EPYC)."]}}